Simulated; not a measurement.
{"film": "amorphous Ga–Zn oxide (Ga:Zn = 5:1)", "defect": "one added H", "method": "Plane-wave PAW DFT in VASP 6.6.1, with the potentials In_d, Ga_d_GW, Zn, O and H, at 450 eV, in a periodic amorphous cell of about 72 metal atoms, made self-consistent at the one k-point (¼, ¼, ¼). Each run begins with a rough one in PBEsol, which in a charged cell gives a BRMIX warning, as it starts from neutral atoms. Every run is a single point at a structure that r²SCAN relaxed in our DFT code, in a cell that a learned potential had quenched. A defect's structure is a minimum from a search about one site. It needn't be the lowest there, nor its charge the stable one. The cell has one defect for about 100 O, and a uniform background cancels any charge. Its O are matched to the perfect film's by the least movement, which also names any vacant site, and a distance from the defect is from the nearest of that site and its H. r²SCAN and LAK are meta-GGAs, and HSE06 is a screened hybrid. A shift is a core electron's binding energy, as XPS sees it, less its element's mean in the perfect cell. An initial-state shift has no hole, and is that of the depth of r²SCAN's 1s level, for the metals too. A shift with the hole comes from the cost in total energy of taking an electron from one atom's O 1s, In 3d, Ga 2p or Zn 2p shell and out of the cell, while the valence electrons relax, without spin, and the atoms and the other core electrons are held. That cost less the 1s level's depth is set against its mean over eight O, or two atoms of that metal, drawn at random from the perfect cell, and the difference is added to the initial-state shift. A defect's cell is aligned with the perfect one on the levels of the half of the atoms that lie furthest from the defect. The atoms described are any hydroxyl's O, the nearest metal to any H on metal and, where electrons are trapped, the nearby metal or pair of metals whose spheres gain most s electrons in r²SCAN. Beside an H, those must also match the metals that hold the electrons in our DFT code. If that leaves no O or no metal, the most changed one is added, which is that within 4 Å whose 1s level the defect moves most, up or down. In, Ga and Zn count as bonded to O within 2.65, 2.35 and 2.5 Å, and to H within 2.45, 2.2 and 2.25, and H to O within 1.3.", "film's_making": "The film is modelled by 8 cubic, periodic and stoichiometric cells of 174 atoms, with no surface and no hydrogen of their own. A learned potential cooled each from a melt, at 10 K/ps from 1,900 to 700 K, at no pressure. r²SCAN relaxed the cells to zero pressure, though a cube keeps a shear stress of about 1 GPa, and aged them: it put a vacancy (neutral, and +2) or a proton at each O, or a hydride beside each metal atom, relaxed, undid that and relaxed again, and kept any form that was over 0.04 eV lower with no O–O or metal–metal bond. A wider search can still find lower ones. A sputtered or ALD film isn't made so, and its structure may differ.", "known_errors": "An initial-state shift can have the wrong sign beside a defect: in our first 450 or so defects, r²SCAN's hole added 0.4 to 1.0 eV at a hydroxyl, and took 0.3 to 1.0 eV from a metal with trapped electrons, 0.2 ± 0.1 from a hydride's metal and 0.1 ± 0.2 from an O beside a vacancy. Beside a charged defect that was alone, with no free carriers, the shifts would be roughly 0.2 eV higher for each positive charge and lower for each negative one, which can be 100% of them, and that isn't added. The few drawn atoms leave the zero of the shifts with a hole unsure by about 0.04 eV, or 8% of a shift of 0.5 eV. In five defects' cells, a cutoff of 600 eV or four k-points moved r²SCAN's shifts by at most 0.01 eV, or 2% of their mean size. Between gases, such shifts were within about 5% of those of PySCF with all electrons, though each metal had only two or three gases. No larger cell was tried, and no second code has repeated a film.", "lab_check": "Against hydroxyls' measured O 1s shifts in eight crystalline hydroxides and oxyhydroxides, r²SCAN's were 14% (0.16 eV) off on average, mostly too small, which passes our bar of 25%. LAK's and HSE06's were 12% off. In amorphous InGaZnO₄, ZnGa₂O₄ and ZnAl₂O₄, seven separations of O 1s from a metal's line, less the same in that metal's own oxide, were 92% (0.23 eV) off in r²SCAN, which misses that bar, though the sources themselves scatter by 0.1 to 0.3 eV. The shifts of metal–metal bonds in GaSe and InSe had the right sign and were 33% too small, but are too few for a test. No shift at a vacancy or a hydride was checked.", "series": "XPS shifts: added H atoms in amorphous Ga–Zn oxide (Ga:Zn = 5:1)", "cell": {"name": "cell 4, site 130", "atoms_with_no_defect": "Ga60 Zn12 O102", "side_Å": 12.78, "film's_density_g/cm³": 5.2}, "charge": "−1", "hydrogen_is": "a hydroxyl", "atoms_within_4_Å_of_the_defect_or_described_below,_by_their_numbers_in_this_cell,_xyz_in_Å": "H 174: 0.00 0.00 0.00; O 119: -0.43 0.82 0.28; O 143: -1.71 -1.68 0.36; O 74: 1.18 -0.48 -2.06; O 130: 2.16 1.22 0.32; Ga 27: -0.79 2.01 -1.31; Zn 64: -2.35 0.23 1.14; O 140: -1.71 0.48 -2.00; Ga 55: 0.84 2.27 1.14; Zn 66: -0.60 -1.16 -2.45; Ga 44: 2.20 1.06 -1.66; O 117: 1.58 -1.10 2.30; O 90: 0.83 2.20 -2.22; Ga 3: 2.88 0.01 1.50; O 122: 1.11 -3.08 0.21; Ga 23: -0.69 -3.17 0.52; O 76: -0.22 3.32 0.06; O 151: -0.33 2.42 2.54; Ga 4: -3.15 -1.76 -0.83; Ga 24: -2.16 2.61 1.81; O 110: -2.19 -2.26 -2.30; O 102: -3.92 -0.26 -0.14; Ga 45: 2.09 -2.87 1.77", "about_this_form": ["Its H is bonded as at charge +1, and metals nearby trap the two further electrons. Except in Ga-rich films with no In, such forms nearly always lie over their site's form at +1 in HSE06, even with the Fermi level at the conduction edge."], "atoms": [{"line": "O 1s of atom 119", "is": "a hydroxyl's O", "neighbours_(and_how_many_O_each_metal_has)": "Ga at 2.01 Å (5 O), Ga at 2.11 Å (5 O), Zn at 2.19 Å (4 O); H at 0.967 Å", "from_the_defect_Å": 0.97, "in_the_perfect_film": "Ga at 1.84 Å (5 O), Ga at 1.86 Å (4 O), Zn at 1.93 Å (4 O)", "moved_from_there_Å": 1.96, "initial-state_shift_in_r²SCAN_eV": 0.34, "of_which_the_change_from_the_perfect_film_eV": 0.4, "shift_with_the_hole_eV": {"r²SCAN": 0.75, "LAK": 0.83, "HSE06": 0.74}}, {"line": "Ga 2p of atom 24", "is": "a metal with a share of the trapped electrons", "neighbours": "O at 1.92, 1.98 and 2.09 Å; nearest metal Zn at 2.47 Å", "from_the_defect_Å": 3.84, "in_the_perfect_film": "O at 1.84, 1.85, 1.87, 1.97 and 2.03 Å; nearest metal Ga at 2.80 Å", "moved_from_there_Å": 0.74, "s_electrons_gained_in_r²SCAN": 0.23, "initial-state_shift_in_r²SCAN_eV": -0.17, "of_which_the_change_from_the_perfect_film_eV": 0.09, "shift_with_the_hole_eV": {"r²SCAN": -0.56, "LAK": -0.54, "HSE06": -0.62}}], "other_atoms_within_4_Å": {"columns": "the atom (and its neighbours), its distance from the defect in Å, its initial-state shift in r²SCAN, and the change in that from the perfect film, in eV", "rows": ["O 143 (Ga2Zn) 2.42 -0.21 -0.25", "O 74 (Ga2Zn) 2.42 -0.32 -0.15", "O 130 (Ga3) 2.51 0.38 0.45", "Ga 27 (5 O, was 4 O) 2.53 -0.18 0.10", "Zn 64 (4 O) 2.62 0.28 0.20", "O 140 (Ga2Zn) 2.67 -0.17 -0.21", "Ga 55 (5 O) 2.68 -0.14 0.13", "Zn 66 (4 O) 2.78 0.41 0.03", "Ga 44 (5 O) 2.95 -0.02 0.02", "O 117 (Ga3) 3.00 0.49 0.12", "O 90 (Ga3) 3.23 -0.45 -0.22", "Ga 3 (4 O) 3.25 0.42 0.41", "O 122 (Ga2Zn) 3.28 0.30 0.07", "Ga 23 (4 O) 3.29 0.08 -0.01", "O 76 (Ga3) 3.33 -0.23 0.35", "O 151 (Ga3) 3.52 -0.56 0.02", "Ga 4 (4 O) 3.70 0.10 -0.05", "O 110 (Ga2Zn) 3.90 0.08 -0.01", "O 102 (Ga2Zn) 3.93 -0.07 0.11", "Ga 45 (4 O) 3.97 0.45 0.10"]}, "initial-state_shifts_in_r²SCAN_of_the_cell's_101_O_other_than_a_hydroxyl's": {"mean_change_from_the_perfect_film_of_the_11_within_4_Å_eV": 0.03, "greatest_eV": {"here": 0.98, "at_the_same_sites_in_the_perfect_film": 0.96}, "number_over_+0.8_eV": {"here": 2, "at_the_same_sites_in_the_perfect_film": 2}}, "rough_addition_to_the_shifts_beside_the_defect_if_it_were_alone,_with_no_background_or_free_carriers,_as_a_point_charge_in_the_film's_calculated_static_permittivity_eV": -0.24, "mean_seconds_for_one_hole_on_16_vCPUs,_with_the_last_two_starting_from_r²SCAN's_orbitals": {"the start in PBEsol": 228, "r²SCAN": 283, "LAK": 288, "HSE06": 3001}, "run_times": ["r²SCAN ground state, with core levels and field gradients, in VASP, 2 runs (174 to 175 atoms): 416 to 527 s each on 16 vCPUs (Intel Xeon).", "single points with a core hole in r²SCAN, then LAK, then HSE06, in VASP, 2 runs (175 atoms): 3,093 to 4,509 s each on 16 vCPUs (Intel Xeon).", "LAK ground state, with core levels and field gradients, in VASP (175 atoms): 847 s on 16 vCPUs (AMD EPYC).", "HSE06 ground state, with core levels and field gradients, in VASP (175 atoms): 3,683 s on 16 vCPUs (AMD EPYC)."]}